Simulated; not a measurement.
{"property": "binding of a point defect to a dislocation", "host": "GaAs", "host_structure": "zinc-blende", "dislocation": "perfect screw dislocation", "burgers_vector": "1/2⟨110⟩, 4.01 Å long", "line": "⟨110⟩", "form": "glide set, reconstructed with a double period, which in r²SCAN lies 0.04 eV/Å above the lowest form found", "defect": "Ge in place of As", "series": ["Substitutes for As, and its vacancy, at the perfect screw dislocation (glide set) in GaAs, by defect", "Ge in place of As at the dislocations of GaAs, by dislocation"], "definition": "The defect's energy in the perfect crystal less that at its best place found at the core, each over the same cell without it, so that a positive value means attraction. The defect is defined by the atoms added and removed, and may take any shape. The main value has the Fermi level at the middle of each method's own gap, and on each side the charge that HSE06 makes stable there, among those found. The cores' own bands keep their filling.", "cell": "A periodic cell of 576 atoms, 16.0 Å long along the line, has two straight dislocations of opposite sign. Each lies 20 Å from the nearest other, and the cell was strained to cancel its mean stress, except along the line. They were begun undissociated, and the cell is too small for widely split partials. One dislocation takes the defect.", "method": "Plane-wave PAW DFT in our DFT code, at 0 K, with no vibrations or spin–orbit coupling. Every run has a cutoff of 330 eV (the middle of its fade, and below the program's default for many elements), with our DFT code's larger frozen core for As, and Gaussian smearing of 0.01 eV. r²SCAN relaxed the structures, at its own lattice. The values in HSE06 and a dielectric-dependent r²SCAN hybrid (8.6% exact exchange, which is 1/ε∞ in r²SCAN) are single points on those. Each supercell's energy follows our DFT code's search for lower electronic states, magnetic ones included. The reference is a perfect supercell of 576 atoms with the same length along the line. Forces are under 0.02 eV/Å, at the k-point (¼, ¼, ¼). Charged cells have Kumagai and Oba's correction, with r²SCAN's static permittivity (a mean of 13.7), and the two cells are aligned by the potential at the atoms farthest from the cores. A charge counts only where our own test finds its carriers bound to the defect, and not spread through the cell or along a core. A carrier that only a hybrid's own relaxation would trap is missed.", "search": "At the core the learned potential PET-MAD made 63 relaxations, from unlike sites and from random leaps. At each charge of the main search another learned potential relaxed 43 starts. DFT relaxed 27 structures: the lowest of those and some sites picked for their strain or bonding, and at other charges its own lowest and some with a bond opened. The perfect crystal was searched likewise, with 3 in DFT.", "known_errors": "This kind of calculation missed its small check against measurements. In Si, r²SCAN binds neutral O 44% and neutral B 90% more strongly than measured, and neutral Au 53% more weakly, though measurements average over sites. A weaker check of sites, mostly against images of nitride alloys, passed with 9 of 10: in eight cases in GaN, AlN and diamond (four from one experiment) r²SCAN puts the solute on the observed side of the core, as its size alone would, and in GaN it picks the dislocation that gathers more Al, but not the one that gathers more Mg. Binding energies in other hosts, and the charge levels, are unchecked. In 15 repeats, a cell with 1.8 times the atoms changed r²SCAN's binding by 0.025 eV (3%) on average, and by up to 0.08 eV (20%) for a charged dopant in GaAs. In 5, a longer line changed it by 0.016 eV (1%) on average. In 29 random cases, two searches from different seeds, one twice as wide and neither with exchanges of atoms, gave main values within 0.05 eV in 25. For a vacancy and an interstitial in SiC they differed by 0.6 and 0.7 eV (19 and 66%). In 6 cases the energy at some charge differed by over 0.1 eV, so the other charges and the levels are less sure. On 67 bindings in 14 semiconductors, r²SCAN in VASP differed by 0.024 eV (2%) on average, and at most by 0.18 eV (43%), for Cu in InP. That leaves out five in which VASP ended in another spin state, and those in which it gave no value. In 58 tests of r²SCAN, PBEsol and RPBE on small cells, these settings gave forces within 0.5% of those at 600 eV with the default cores.", "charge": {"at_the_core": -1, "in_the_perfect_crystal": -1}, "binding_energy_eV": {"r²SCAN": 0.51, "HSE06": 0.55, "dielectric-dependent r²SCAN hybrid": 0.54}, "agreement": "All find attraction. They span 0.04 eV, or 8% of their mean size.", "by_charge": {"+3": {"r²SCAN at the core": "3 Ga + 1 As at 2.37–2.53 Å, 0.0 μB, but not stable while the clean core is neutral, so the core itself may hold these carriers", "r²SCAN in the perfect crystal": "not calculated"}, "+2": {"r²SCAN at the core": "3 Ga + 1 As at 2.37–2.53 Å, 1.0 μB, but not stable while the clean core is neutral, so the core itself may hold these carriers", "r²SCAN in the perfect crystal": "not calculated"}, "+1": {"r²SCAN at the core": "3 Ga + 1 As at 2.36–2.53 Å, 0.0 μB", "r²SCAN in the perfect crystal": "leaves holes in a band"}, "0": {"r²SCAN at the core": "3 Ga + 1 As at 2.37–2.57 Å, 1.0 μB, and metastable, as freeing carriers to a band gains 0.09 eV", "r²SCAN in the perfect crystal": "leaves holes in a band"}, "−1": {"r²SCAN at the core": "3 Ga + 1 As at 2.40–2.59 Å, 0.0 μB", "r²SCAN in the perfect crystal": "4 Ga at 2.40 Å, 0.0 μB", "binding_eV": {"r²SCAN": 0.51, "HSE06": 0.55}}, "−2": {"r²SCAN at the core": "leaves electrons in a band", "r²SCAN in the perfect crystal": "not calculated"}}, "charge_levels": {"about": "Transitions between the charges that count, in eV above the perfect crystal's valence edge, so with no shallow, hydrogen-like ones. HSE06 has only the charges that r²SCAN makes stable, or nearly so, in or near its gap, at the core or in the crystal. The core's are given only within the window in which the clean core stays neutral, as judged by the clean array's bands and by opening a bond to trap two carriers. Here it's narrowed by a deeper trap, which separate runs found by relaxing a guest's charged form without the guest.", "r²SCAN": {"crystal's_gap": 0.96, "in_the_perfect_crystal": "none found", "window": [0.14, 0.79], "at_the_core": {"+1/−1": 0.19}, "binding_eV_with_the_Fermi_level_at_the_window's_ends": [0.62, 0.51]}, "HSE06": {"crystal's_gap": 1.36, "in_the_perfect_crystal": "none found", "window": [0.17, 1.1], "at_the_core": {"+1/−1": 0.45}, "binding_eV_with_the_Fermi_level_at_the_window's_ends": [1.12, 0.55]}}, "by_place": {"about": "r²SCAN's binding at each unlike place that it relaxed, with the charge −1 there and in the perfect crystal.", "columns": ["x from the core's middle (Å)", "y", "the clean site's volume (% over the crystal's)", "nearest atoms", "binding (eV)"], "rows": [[0.6, -0.4, 5.6, "3 Ga + 1 As at 2.40–2.59 Å", 0.51], [0.6, -0.4, 5.5, "3 Ga + 1 As at 2.39–2.59 Å", 0.51], [1.6, -3.5, 2.1, "4 Ga at 2.42–2.46 Å", 0.23], [-1.8, -3.5, 3.1, "4 Ga at 2.36–2.52 Å", 0.12], [-9.9, -10.1, 0.2, "4 Ga at 2.40–2.41 Å", 0.01, "between the dislocations"], [4.1, -0.4, -3.6, "4 Ga at 2.36–2.43 Å", -0.03], [0.4, -0.4, 5.6, "4 Ga at 2.34–2.73 Å", -0.15]]}, "structures_in_r²SCAN": {"about": "Of the main states. Atoms are given in Å from the guest, with z along the line, and at the core y normal to {111}. The crystal's nearest neighbours are 2.45 Å apart. A Löwdin charge depends on its basis, and suits only a comparison of the two places.", "clean_core": {"period_ang": 8.02, "in_8.02_ang_of_line": {"rings_of_3_4_5_or_7_atoms": {"5": 4, "7": 8}, "atoms_without_their_four_usual_neighbours": {"As bonded to 1 As and 3 Ga": 2, "Ga bonded to 3 As and 1 Ga": 2}}, "shortest_and_longest_bonds_ang": {"Ga–As": [2.39, 2.62], "As–As": [2.59, 2.59], "Ga–Ga": [2.61, 2.61]}, "least_and_greatest_bond_angle_deg": [91, 127]}, "at_the_core": {"ang_from_the_core's_middle": 0.7, "clean_site's_Voronoi_volume_percent_over_the_crystal's": 5.6, "clean_site's_neighbours": {"As": 1, "Ga": 3}, "electron's_potential_energy_at_the_clean_site_over_the_far_atoms'_eV": -0.39, "nearest_atoms": "3 Ga + 1 As at 2.40–2.59 Å", "ang_off_its_site": 0.04, "host_atoms_that_moved_over_0.3_bonds": 0, "Lowdin_charge_e": -0.02, "moment_added_to_the_cell_muB": 0.0, "charge_correction_eV": 0.05, "atoms": ["Ge 0.00 0.00 0.00", "Ga -0.06 -2.39 0.21", "Ga -1.65 1.13 1.33", "Ga 2.10 0.90 0.92", "As 0.01 0.03 -2.59", "As 3.51 0.09 -1.00", "Ga 2.24 0.94 -2.88", "As -1.52 3.48 0.40", "As 1.17 -3.29 -1.67", "As -2.40 -3.06 -0.37", "As -3.88 0.22 1.03", "As 1.07 -3.08 2.36", "Ga -0.06 -2.28 -3.57", "As 2.05 3.34 1.70", "Ga 0.79 4.23 -0.14", "Ga 3.43 -2.35 -1.36", "As 3.26 0.13 2.96", "Ga -1.61 1.21 3.92"]}, "in_the_perfect_crystal": {"nearest_atoms": "4 Ga at 2.40 Å", "ang_off_its_site": 0.0, "host_atoms_that_moved_over_0.3_bonds": 0, "Lowdin_charge_e": -0.16, "moment_added_to_the_cell_muB": 0.0, "charge_correction_eV": 0.05, "atoms": ["Ge 0.00 0.00 0.00", "Ga -1.13 0.80 1.96", "Ga -1.13 0.80 -1.96", "Ga 2.26 0.80 0.00", "Ga 0.00 -2.40 0.00", "As -0.01 0.01 4.01", "As -0.01 0.01 -4.01", "As 1.15 -3.28 2.00", "As 2.33 3.27 0.00", "As 3.48 0.01 2.00", "As -2.31 -3.28 0.00", "As -3.47 0.01 -2.02", "As -3.47 0.01 2.01", "As -1.16 3.27 2.01", "As 3.48 0.01 -2.00", "As -1.16 3.27 -2.02", "As 1.15 -3.28 -2.00"]}}, "run_times": ["r²SCAN relaxation of the host alone in the dipole's cell, with a search for lower electronic states, in our DFT code (576 atoms): 50 s on one H100.", "a search of a defect's sites and shapes, with the learned potential PET-MAD, 2 runs (576 atoms): 182 to 234 s each on 16 vCPUs (AMD EPYC, Intel Xeon).", "r²SCAN relaxation of the defect in the dipole's cell, with a search for lower electronic states, in our DFT code, 27 runs (576 atoms): 47 to 154 s each on one H100.", "relaxations with a learned potential, and not DFT, 9 runs (576 atoms): 3 to 9 s each on one shared H100.", "r²SCAN relaxation of the host after the guest has left, in the dipole's cell, with a search for lower electronic states, in our DFT code, 4 runs (576 atoms): 62 to 86 s each on one H100.", "HSE06 single point of the defect in the dipole's cell, with a search for lower electronic states, in our DFT code, 4 runs (576 atoms): 98 to 99 s each on one H100.", "HSE06 single point of the host alone in the dipole's cell, with a search for lower electronic states, in our DFT code (576 atoms): 85 s on one H200.", "r²SCAN relaxation of carriers that the clean core traps, in the dipole's cell, with a search for lower electronic states, in our DFT code, 3 runs (576 atoms): 52 to 392 s each on one H200.", "HSE06 single point of carriers that the clean core traps, in the dipole's cell, with a search for lower electronic states, in our DFT code, 2 runs (576 atoms): 87 to 94 s each on one H200.", "r²SCAN relaxation of carriers that the clean core traps, in the dipole's cell, with a search for lower electronic states, in our DFT code (576 atoms): 57 s on one H100.", "dielectric-dependent r²SCAN hybrid single point of the defect in the dipole's cell, with a search for lower electronic states, in our DFT code (576 atoms): 125 s on one H100.", "dielectric-dependent r²SCAN hybrid single point of the host alone in the dipole's cell, with a search for lower electronic states, in our DFT code (576 atoms): 117 s on one H200.", "r²SCAN relaxation of the host alone in the perfect supercell, with a search for lower electronic states, in our DFT code (576 atoms): 41 s on one H100.", "r²SCAN relaxation of the defect in the perfect supercell, with a search for lower electronic states, in our DFT code, 3 runs (576 atoms): 55 to 102 s each on one H100.", "HSE06 single point of the defect in the perfect supercell, with a search for lower electronic states, in our DFT code (576 atoms): 100 s on one H100.", "HSE06 single point of the host alone in the perfect supercell, with a search for lower electronic states, in our DFT code (576 atoms): 87 s on one H200.", "dielectric-dependent r²SCAN hybrid single point of the defect in the perfect supercell, with a search for lower electronic states, in our DFT code (576 atoms): 126 s on one H100.", "dielectric-dependent r²SCAN hybrid single point of the host alone in the perfect supercell, with a search for lower electronic states, in our DFT code (576 atoms): 114 s on one H200."]}